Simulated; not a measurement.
{"formula": "Bi5Nb3O15", "space_group": "Pnc2", "property": "relaxed structure and formation energy", "method": {"name": "r²SCAN+rVV10", "program": "dft", "known_error": "On layered crystals in our tests, it missed measured formation enthalpies by 0.08 eV per atom and volumes by 1.9% on average. Its competing phases and elements may have used any of our builds. Put on one zero, their energies agreed within 0.13 meV per atom in nine of ten, but about one magnetic run in fifty ended in another state."}, "notes": ["The values with spin–orbit coupling rest on a further run, with no atom moved. All the others leave it out. In our tests on four compounds of Pb, formation energies lay 0.12 eV per atom below measured enthalpies on average without the coupling, and 0.03 below with it.", "The hull is built from a list of measured and predicted phases of these elements, in the same method. Most of those were relaxed by a learned potential and then loosely by DFT, which in a few left the potential's cell as it was.", "In our tests the cohesive energies of 22 transition metals missed by 0.4 eV per atom on average, and a compound carries its elements' errors in proportion.", "Without spin–orbit coupling, which lowers free atoms of Tl, Pb, Bi and Po, the cohesive energy is too high.", "A label such as Bi1 counts that element's sites, in the structure's order.", "The formation energy is relative to rhombohedral Bi, bcc Nb and O₂ molecules.", "Our list of phases has no other structure of this formula, so none was compared.", "The gap in r²SCAN+rVV10 is typically 20 to 30% too narrow, by our tests."], "caution": "Some of these results are doubtful; see the notes after them.", "structure": {"cell": {"a": 21.428, "b": 5.459, "c": 5.53}, "sites": [["Bi", "2a", 0, 0, 0], ["Bi", "4c", 0.257, 0.0097, 0.0581], ["Bi", "4c", 0.3765, 0.5206, 0.0155], ["Nb", "2b", 0.5, 0, 0.0751], ["Nb", "4c", 0.1093, 0.0004, 0.5808], ["O", "2a", 0, 0, 0.6177], ["O", "4c", 0.0904, 0.771, 0.8681], ["O", "4c", 0.0885, 0.2445, 0.853], ["O", "4c", 0.1919, 0.0082, 0.5864], ["O", "4c", 0.3063, 0.7496, 0.3251], ["O", "4c", 0.3084, 0.2444, 0.3134], ["O", "4c", 0.4117, 0.5922, 0.6356], ["O", "4c", 0.4804, 0.2458, 0.3635]], "relaxed_in": "r²SCAN+rVV10", "before_relaxation": {"source": "a calculated one from the Materials Project", "space_group": "Pnc2", "cell": {"a": 22.122, "b": 5.526, "c": 5.598}, "sites": [["Bi", "2a", 0, 0, 0], ["Bi", "4c", 0.2586, 0.0119, 0.0743], ["Bi", "4c", 0.3761, 0.5247, 0.0338], ["Nb", "2b", 0.5, 0, 0.0944], ["Nb", "4c", 0.1085, 0.0018, 0.5765], ["O", "2a", 0, 0, 0.6147], ["O", "4c", 0.0888, 0.7299, 0.8251], ["O", "4c", 0.0902, 0.2067, 0.886], ["O", "4c", 0.1902, 0.0065, 0.5827], ["O", "4c", 0.3077, 0.7443, 0.3322], ["O", "4c", 0.3094, 0.2422, 0.3287], ["O", "4c", 0.4143, 0.6055, 0.6614], ["O", "4c", 0.4776, 0.2448, 0.3889]]}}, "values": {"formation_energy_eV_per_atom": -2.127, "energy_above_hull_meV_per_atom": 14, "cohesive_energy_eV_per_atom": 5.42, "band_gap_eV": 1.72, "gap_is_direct": true, "least_direct_gap_eV": 1.72, "density_g_per_cm3": 8.03, "volume_Å3_per_atom": 14.06, "magnetic_order": "none", "formation_energy_with_spin_orbit_eV_per_atom": -2.029, "band_gap_with_spin_orbit_eV": 1.81, "least_direct_gap_with_spin_orbit_eV": 1.81, "dimensions_of_bonding": 2, "is_polar": true, "nearest_neighbours_Å": {"Nb–O": 1.77, "Bi–O": 2.11}, "neighbours": {"Bi1": "7 O (1 at 2.11, 4 at 2.42 to 2.46 and 2 at 2.81 Å) [2 more O at 3.06 Å]", "Bi2": "6 O (4 at 2.19 to 2.31 and 2 at 2.96 to 2.98 Å) [2 more O at 3.16 to 3.24 Å]", "Bi3": "7 O at 2.22 to 2.79 Å [1 more O at 3.30 Å]", "Nb1": "6 O (2 at 1.86, 2 at 1.99 and 2 at 2.13 Å) [NbO₆ octahedron, uneven bonds, angles 81 to 102°]", "Nb2": "6 O (5 at 1.77 to 2.06 and 1 at 2.35 Å) [NbO₆ octahedron, uneven bonds, angles 74 to 104°]", "O1": "3 Bi (1 at 2.11 and 2 at 2.81 Å) and 2 Nb at 2.35 Å", "O2 and O3": "2 Nb at 1.93 to 2.06 Å (153° apart) and 1 Bi at 2.42 to 2.46 Å", "O4": "1 Nb at 1.77 Å and 2 Bi at 2.96 and 2.98 Å", "O5 and O6": "4 Bi (3 at 2.19 to 2.34 and 1 at 2.60 to 2.67 Å)", "O7": "1 Nb at 1.99 Å and 2 Bi at 2.27 and 2.34 Å", "O8": "2 Nb at 1.86 and 2.13 Å (154° apart) and 1 Bi at 2.79 Å"}, "shortest_distances_of_other_pairs_Å": {"Bi–Nb": 3.3, "Bi–Bi": 3.6, "Nb–Nb": 3.88}, "lowest_mixture_of_other_formulas": [{"formula": "Bi4Nb2O11", "space_group": "P-1", "share_of_atoms": 0.739, "formation_energy_eV_per_atom": -2.066, "structure_is_by_analogy": true}, {"formula": "BiNbO4", "space_group": "Pnna", "share_of_atoms": 0.261, "formation_energy_eV_per_atom": -2.354, "structure_is_from": "the Materials Project"}], "energy_above_that_mixture_meV_per_atom": 14}, "notes_on_the_results": {"notes": ["DFT reaches this structure both by itself and after a learned potential has taken the relaxation's first steps. Its relaxation looked for no distortion of lower symmetry, except any that an order of spins or orbitals brings. A separate calculation of its harmonic phonons, in the same method, gave an imaginary mode. That may mean that the crystal would distort at 0 K. These values are for the structure as given.", "Through its 7 O, Bi1 shares faces with 2 Nb, edges with 4 Nb, and corners with 6 Bi. Through its 6 O, Bi2 shares edges with 6 Bi, and corners with 2 Bi (Bi–O–Bi 124°) and 2 Nb. Through its 7 O, Bi3 shares edges with 6 Bi and 1 Nb, and corners with 2 Bi and 2 Nb. Through its 6 O, Nb1 shares edges with 2 Bi, and corners with 4 Bi and 4 Nb (Nb–O–Nb 154°). Through its 6 O, Nb2 shares a face with 1 Bi, edges with 2 Bi, and corners with 2 Bi and 5 Nb (Nb–O–Nb 153 to 170°).", "The strongest bonds, judged by their lengths, form layers, and the shortest contact between those is Bi–O at 2.96 Å.", "The relaxed crystal is itself among the listed phases, one from the Materials Project, and the Materials Project or the COD lists a sample in its space group.", "No moments survive from a start with parallel spins.", "The band gap is direct, at Γ. The conduction bands are as low at the zone-boundary point k = (0.5, 0, 0), to within 0.01 eV. Here k is in the reciprocal axes of the conventional cell."]}, "run_times": {"relaxation_and_ground_state": ["The learned potential PET-MAD, first guess at the structure, which DFT may not use (46 atoms): 19 s on 4 vCPUs (Intel Xeon).", "r²SCAN+rVV10 single point, 3 runs (46 atoms): from 26 s (12 k-points) to 1.9 min (18 k-points, spin-polarised) on 4 vCPUs, summing to 3.9 min.", "r²SCAN+rVV10 relaxation (46 atoms, 16 k-points, 11 steps): 59 s on 16 vCPUs (AMD EPYC).", "r²SCAN+rVV10 relaxation (46 atoms, 12 k-points, 9 steps): 69 s on 4 vCPUs (Intel Xeon 6975P-C).", "r²SCAN+rVV10 relaxation, 2 runs (46 atoms): 5 s (64 k-points, 2 steps) and 8 s (16 k-points, 11 steps) on one H100 GPU.", "r²SCAN+rVV10 single point with band energies (46 atoms, 16 k-points, bands at 50 k-points): 4 s on one H100 GPU.", "r²SCAN+rVV10 single point with band energies (46 atoms, 16 k-points, bands at 10 k-points): 16 s on 16 vCPUs (AMD EPYC).", "r²SCAN+rVV10+SOC single point with band energies (46 atoms, 12 k-points, bands at 12 k-points): 64 s on 16 vCPUs (AMD EPYC).", "Together these used 58 vCPU-minutes and 17 s of an H100."]}}